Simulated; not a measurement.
{"material": "amorphous SiO₂/largely crystalline HfO₂ with an oxide layer of 75% Be and 25% Ge", "family": "dipole layers between amorphous silica and largely crystalline hafnia", "design": {"dopant": "Be", "codopant": "Ge", "share": 25}, "added_cations_1e14_per_cm2": {"Be": 5.44, "Ge": 1.81}, "method": "Learned potentials made this structure. NEP89 quenched the two films, and PET-MAD relaxed them, and then, with every mass set to 25 u, melted the middle of the stack at 5000 K, held it at 3200 K for 4.5 ps, cooled it to 1400 K in 9 ps and then to 100 K, and relaxed it. r²SCAN at 500 eV (PAW, Γ point, dipole correction) then relaxed it for up to 12 steps, towards 0.12 eV/Å. Atoms tagged 0 stayed where the potentials put them, and those tagged 2 moved as one body. The undoped stacks' and crystalline oxides' values were calculated beforehand in the DFT code, with the same PAW files. A threshold shift is the vacuum step of a blank, which is the same stack with a layer of HfO₂, less this stack's.", "check_against_measurements": "This method missed its check: for six elements, differences between mean shifts were 0.32 V off, where 0.25 was allowed and predicting no change gives 0.44. That supports a large change's direction, and not its size. The other quantities are unchecked. No measured shift was compared for Be. No measured shift was compared for Ge.", "limits": "There is no silicon channel, gate metal or fixed charge, and the layer was put at the interface by hand. The potentials have no explicit long-range electrostatics. PET-MAD's energies favour large dipoles more than r²SCAN's do, so it probably exaggerates differences between layers. The slab's free faces can set its gap. The melt's height is fixed by an assumed volume for each oxide, which the added thickness mostly repeats.", "note": "This is one small glass. Its step scatters from glass to glass by 0.6 to 1.2 V, depending on the layer, so only the mean of many is a prediction. A state's shares are as the DFT code divides it among the atoms, and another division would give other shares.", "zero_of_the_shifts": "The blank only adds HfO₂ to HfO₂, which should shift nothing, yet its vacuum step lies 0.26 ± 0.05 V from that of the stack with no layer, for an unknown cause. So the zero of these shifts is unsure by about that much, and those from the blank were mostly more negative than the measured ones.", "threshold_shift_of_all_cells_V": {"mean": 0.095, "standard_error": 0.079, "cells": 124, "mean_from_the_stack_with_no_layer": 0.355}, "left_out_of_the_mean_because": "the gap was under 0.2 eV", "r2SCAN": {"vacuum_step_hafnia_less_silica_eV": -0.835, "slab_gap_eV": 0.029, "highest_filled_state_shares": {"O": 0.95, "Si": 0.01, "Hf": 0.03, "Be": 0.01, "Ge": 0.0}, "lowest_empty_state_shares": {"O": 0.96, "Si": 0.01, "Hf": 0.03, "Be": 0.0, "Ge": 0.0}, "threshold_shift_V": -0.84, "largest_force_left_eV_per_angstrom": 0.104, "dopants": {"Be": {"effective_coordination_number": 3.23, "oxygen_bond_angstrom": 1.58, "share_of_its_oxygens_on_Si": 0.56, "share_of_its_oxygens_on_Hf": 0.56}, "Ge": {"effective_coordination_number": 3.46, "oxygen_bond_angstrom": 1.865, "share_of_its_oxygens_on_Si": 0.29, "share_of_its_oxygens_on_Hf": 0.71}}, "Si_O_Si_bridges": 41, "oxygens_on_one_Si": 14, "O_O_bonds": 0}, "structure_from_the_learned_potentials": {"cell_angstrom": [10.5, 10.5, 28.0], "elements": "O O O Si O O O Si Si Si O O O O Si O O O O O O O O O O Si Si O O O Si Si O Si O O Si O O O Si Si Si O Si O O Si O O O O O O O O Si O Si O O Si Si O Si O Si Si O Si O O O Hf O O Hf O O Hf O O O Hf O O Hf Hf Hf O O Hf Hf O O O Hf Hf O O O O O O O Hf O Hf Hf Hf O O O O O O O Hf O O Hf O O Hf O Hf O O O Hf Hf O Hf O O O O O O O O Hf Hf O Be O O Ge O O Be O Be Ge O O O Be Be Be O O", "tags": "100111011010110110000010100110101110001000001010011100100010110000110111221221111112122221112211212222122111121212221111221121111111212112222121111111111111111111", "positions_angstrom": [[5.561, 8.992, 11.812], [8.244, 7.063, 5.137], [1.873, 1.411, 6.956], [2.689, 3.743, 13.468], [0.86, 6.827, 12.482], [2.31, 6.28, 10.161], [1.326, 9.439, 7.225], [6.458, 4.793, 10.658], [9.736, 2.707, 9.574], [7.905, 9.722, 8.432], [7.482, 9.475, 14.886], [9.821, 8.393, 6.415], [8.042, 9.844, 12.316], [10.272, 0.364, 13.582], [4.308, 3.884, 6.345], [3.387, 10.231, 12.143], [5.134, 3.97, 10.276], [9.495, 9.501, 8.762], [7.973, 9.884, 5.222], [5.726, 4.216, 5.622], [7.394, 2.097, 5.489], [3.8, 10.243, 7.45], [6.367, 1.109, 11.325], [7.485, 3.846, 7.538], [7.206, 5.576, 9.421], [7.238, 3.66, 5.926], [0.405, 1.994, 6.705], [1.779, 1.042, 10.472], [7.402, 3.728, 11.346], [1.698, 5.361, 7.692], [6.674, 5.982, 13.442], [2.68, 9.256, 8.073], [2.598, 3.572, 10.113], [2.198, 10.124, 11.114], [8.521, 1.796, 10.122], [7.784, 0.582, 7.552], [1.443, 4.853, 6.162], [3.001, 4.612, 5.651], [7.745, 4.957, 14.047], [8.394, 4.509, 5.147], [8.338, 4.94, 8.396], [3.43, 1.327, 7.346], [1.965, 6.646, 8.631], [0.536, 7.417, 8.688], [6.748, 10.029, 11.334], [4.382, 4.26, 7.949], [9.417, 4.269, 9.325], [0.031, 8.687, 7.818], [7.431, 8.528, 7.394], [2.568, 9.368, 9.692], [2.18, 2.497, 12.583], [7.209, 7.509, 13.458], [0.649, 3.451, 6.069], [0.347, 5.81, 5.358], [7.048, 9.608, 9.776], [4.195, 2.248, 6.258], [9.213, 5.822, 5.673], [9.158, 5.789, 7.3], [0.49, 9.458, 13.451], [9.852, 1.128, 5.825], [3.5, 7.514, 12.041], [1.746, 2.534, 11.04], [8.248, 0.815, 5.998], [3.086, 7.684, 8.012], [8.273, 8.459, 5.978], [10.147, 2.132, 8.101], [2.226, 6.417, 11.814], [3.978, 3.436, 9.302], [3.798, 1.894, 8.818], [7.636, 2.15, 11.484], [0.982, 9.372, 11.877], [6.119, 5.842, 11.868], [9.257, 1.113, 20.587], [5.334, 9.95, 21.288], [8.336, 1.932, 12.872], [4.06, 2.807, 22.486], [5.533, 6.27, 20.975], [2.584, 8.297, 16.86], [9.562, 7.954, 20.228], [9.074, 3.455, 18.31], [9.597, 3.022, 16.083], [7.996, 4.96, 17.483], [4.211, 8.784, 14.393], [2.953, 7.833, 22.232], [5.334, 7.966, 17.055], [1.165, 4.483, 20.792], [5.427, 2.737, 20.945], [7.887, 1.07, 22.124], [0.495, 6.48, 20.775], [5.455, 5.039, 16.908], [1.941, 3.908, 14.918], [6.478, 0.686, 18.365], [2.713, 4.486, 22.095], [3.514, 9.788, 22.68], [9.031, 3.932, 20.269], [7.207, 6.927, 19.822], [0.094, 2.681, 21.052], [1.202, 9.907, 16.976], [6.132, 8.219, 21.777], [6.982, 6.058, 22.473], [3.919, 4.39, 20.45], [6.447, 4.456, 20.568], [1.958, 1.277, 16.454], [8.847, 9.592, 22.086], [1.258, 8.428, 21.322], [1.512, 3.277, 17.004], [5.562, 2.638, 18.855], [8.968, 4.953, 15.652], [4.271, 4.166, 18.398], [8.108, 7.692, 21.647], [3.849, 3.045, 16.559], [9.256, 2.74, 22.605], [1.573, 9.112, 14.625], [1.582, 2.816, 22.658], [1.683, 6.242, 22.536], [1.237, 0.824, 21.117], [7.684, 9.641, 17.942], [6.637, 6.463, 17.894], [2.829, 2.579, 18.604], [4.832, 6.264, 18.937], [10.344, 9.92, 20.524], [3.986, 7.86, 20.574], [0.062, 4.89, 17.314], [3.968, 4.945, 15.498], [6.27, 0.127, 22.863], [1.258, 6.566, 16.934], [5.404, 9.591, 19.244], [2.972, 10.254, 18.22], [2.724, 6.554, 15.244], [3.921, 8.417, 18.496], [5.949, 8.164, 15.135], [0.281, 10.04, 18.67], [8.019, 4.384, 21.971], [10.463, 8.14, 16.818], [6.55, 1.009, 20.559], [0.315, 2.66, 18.7], [7.683, 7.17, 16.243], [6.78, 2.823, 22.454], [9.412, 6.116, 21.983], [3.936, 1.011, 20.61], [4.138, 6.098, 22.494], [8.718, 9.036, 16.458], [2.812, 1.207, 22.256], [2.664, 5.013, 17.338], [4.042, 9.071, 12.847], [0.214, 2.925, 10.827], [2.582, 4.99, 12.425], [4.838, 7.613, 10.748], [9.83, 0.221, 16.252], [10.399, 6.1, 15.008], [8.191, 8.738, 13.504], [9.748, 8.345, 13.736], [8.937, 0.586, 13.003], [3.531, 1.354, 17.431], [5.426, 6.209, 14.479], [5.095, 0.66, 16.977], [8.094, 1.816, 17.662], [2.832, 8.163, 15.116], [0.018, 6.943, 13.728], [9.15, 1.567, 16.452], [1.45, 6.836, 18.955], [4.247, 3.803, 13.888]]}, "structure_after_r2SCAN": {"cell_angstrom": [10.5, 10.5, 28.0], "elements": "O O O Si O O O Si Si Si O O O O Si O O O O O O O O O O Si Si O O O Si Si O Si O O Si O O O Si Si Si O Si O O Si O O O O O O O O Si O Si O O Si Si O Si O Si Si O Si O O O Hf O O Hf O O Hf O O O Hf O O Hf Hf Hf O O Hf Hf O O O Hf Hf O O O O O O O Hf O Hf Hf Hf O O O O O O O Hf O O Hf O O Hf O Hf O O O Hf Hf O Hf O O O O O O O O Hf Hf O Be O O Ge O O Be O Be Ge O O O Be Be Be O O", "tags": "100111011010110110000010100110101110001000001010011100100010110000110111221221111112122221112211212222122111121212221111221121111111212112222121111111111111111111", "positions_angstrom": [[5.772, 9.012, 11.879], [8.244, 7.063, 5.137], [1.873, 1.411, 6.956], [2.902, 3.839, 13.403], [1.037, 6.87, 12.412], [2.4, 6.292, 10.137], [1.326, 9.439, 7.225], [6.488, 4.798, 10.637], [9.761, 2.72, 9.566], [7.905, 9.722, 8.432], [7.773, 9.624, 14.718], [9.821, 8.393, 6.415], [8.309, 9.921, 12.198], [10.514, 0.543, 13.505], [4.308, 3.884, 6.345], [3.62, 10.34, 12.04], [5.145, 3.989, 10.288], [9.495, 9.501, 8.762], [7.973, 9.884, 5.222], [5.726, 4.216, 5.622], [7.394, 2.097, 5.489], [3.8, 10.243, 7.45], [6.459, 1.127, 11.418], [7.485, 3.846, 7.538], [7.211, 5.586, 9.403], [7.238, 3.66, 5.926], [0.405, 1.994, 6.705], [1.865, 1.1, 10.495], [7.419, 3.746, 11.358], [1.698, 5.361, 7.692], [6.952, 6.089, 13.323], [2.68, 9.256, 8.073], [2.615, 3.629, 10.09], [2.378, 10.202, 11.081], [8.556, 1.811, 10.142], [7.784, 0.582, 7.552], [1.443, 4.853, 6.162], [3.001, 4.612, 5.651], [8.008, 5.059, 13.95], [8.394, 4.509, 5.147], [8.338, 4.94, 8.396], [3.43, 1.327, 7.346], [1.965, 6.646, 8.631], [0.536, 7.417, 8.688], [6.914, 10.075, 11.345], [4.382, 4.26, 7.949], [9.415, 4.274, 9.334], [0.031, 8.687, 7.818], [7.431, 8.528, 7.394], [2.615, 9.4, 9.684], [2.264, 2.636, 12.563], [7.559, 7.58, 13.322], [0.649, 3.451, 6.069], [0.347, 5.81, 5.358], [7.062, 9.643, 9.784], [4.195, 2.248, 6.258], [9.213, 5.822, 5.673], [9.158, 5.789, 7.3], [0.753, 9.636, 13.457], [9.852, 1.128, 5.825], [3.671, 7.613, 11.967], [1.783, 2.596, 11.026], [8.248, 0.815, 5.998], [3.086, 7.684, 8.012], [8.273, 8.459, 5.978], [10.147, 2.132, 8.101], [2.425, 6.508, 11.759], [3.999, 3.441, 9.293], [3.798, 1.894, 8.818], [7.714, 2.185, 11.514], [1.207, 9.438, 11.906], [6.259, 5.909, 11.824], [9.654, 1.36, 20.451], [5.73, 10.196, 21.152], [8.465, 2.0, 12.884], [4.456, 3.054, 22.349], [5.929, 6.517, 20.839], [2.942, 8.438, 16.776], [9.962, 8.202, 20.078], [9.457, 3.68, 18.213], [10.016, 3.188, 15.968], [8.282, 5.084, 17.35], [4.492, 8.936, 14.314], [3.35, 8.079, 22.096], [5.728, 8.17, 16.904], [1.562, 4.73, 20.656], [5.823, 2.983, 20.809], [8.284, 1.317, 21.987], [0.892, 6.726, 20.639], [5.744, 5.277, 16.745], [2.192, 4.095, 14.845], [6.866, 0.927, 18.221], [3.11, 4.732, 21.958], [3.91, 10.034, 22.544], [9.433, 4.184, 20.131], [7.594, 7.17, 19.647], [0.491, 2.928, 20.916], [1.585, 10.09, 16.837], [6.529, 8.465, 21.641], [7.378, 6.304, 22.336], [4.316, 4.637, 20.313], [6.844, 4.702, 20.432], [2.318, 1.47, 16.26], [9.244, 9.838, 21.949], [1.655, 8.674, 21.186], [1.769, 3.446, 16.835], [5.921, 2.888, 18.696], [9.257, 5.104, 15.531], [4.656, 4.432, 18.284], [8.505, 7.938, 21.51], [4.226, 3.228, 16.378], [9.652, 2.986, 22.468], [1.876, 9.334, 14.595], [1.979, 3.062, 22.521], [2.08, 6.488, 22.4], [1.634, 1.071, 20.98], [8.047, 9.867, 17.73], [7.024, 6.66, 17.755], [3.25, 2.798, 18.293], [5.213, 6.494, 18.793], [10.741, 10.167, 20.387], [4.383, 8.107, 20.437], [0.353, 5.082, 17.217], [4.254, 5.184, 15.356], [6.667, 0.374, 22.727], [1.561, 6.743, 16.768], [5.793, 9.841, 19.082], [3.392, 10.461, 18.003], [2.989, 6.751, 15.095], [4.357, 8.625, 18.362], [6.259, 8.319, 14.978], [0.691, 10.317, 18.526], [8.416, 4.63, 21.834], [10.816, 8.337, 16.725], [6.947, 1.255, 20.422], [0.721, 2.873, 18.584], [8.056, 7.313, 16.081], [7.177, 3.069, 22.317], [9.808, 6.363, 21.846], [4.333, 1.257, 20.473], [4.535, 6.345, 22.358], [9.066, 9.2, 16.271], [3.209, 1.453, 22.12], [2.992, 5.162, 17.191], [4.307, 9.21, 12.77], [0.243, 2.936, 10.824], [2.905, 5.127, 12.423], [5.034, 7.687, 10.697], [10.191, 0.397, 16.099], [10.687, 6.258, 14.934], [8.483, 8.844, 13.393], [10.036, 8.515, 13.768], [9.135, 0.685, 12.936], [3.924, 1.494, 17.172], [5.699, 6.366, 14.343], [5.533, 0.927, 16.763], [8.502, 2.02, 17.555], [3.149, 8.355, 15.038], [0.257, 7.095, 13.665], [9.527, 1.753, 16.355], [1.796, 6.97, 18.797], [4.473, 3.822, 13.847]]}, "run_times": ["melt and quench of 2 cells with the learned potential PET-MAD, 64 runs (162 atoms): 2,275 to 5,627 s each on 4 vCPUs (AMD EPYC, Intel Xeon).", "r²SCAN relaxation, 128 runs (162 atoms): 109 to 960 s each on 16 vCPUs (AMD EPYC, Intel Xeon).", "HSE06 single point, 4 runs (162 atoms): 334 to 816 s each on 16 vCPUs (AMD EPYC, Intel Xeon)."]}